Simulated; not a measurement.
{"formula": "In2O3", "crystal": "In2O3", "space_group": "Ia-3", "property": "how much a point defect lowers the lattice thermal conductivity", "of": {"defect": "C between the atoms", "charge": 4, "unpaired_electrons": 0, "masses_amu": {"C": 12.0}, "1e20_per_cm3_as_percent_of_the_atoms": 0.13}, "series": ["Defects between the atoms in In2O3, at a charge of +4, as scatterers of heat", "C between the atoms in In2O3, at each charge, as a scatterer of heat", "C between the atoms in different crystals, at a charge of +4, as a scatterer of heat"], "method": {"programs": "VASP 6.6.1 for the forces, phono3py 4.13 for three-phonon scattering and the Boltzmann equation, FourPhonon 1.3 for four-phonon scattering, and our own scripts for the sum over the three lowest branches, isotope scattering (by Tamura's formula), relaxations, force constants and T-matrix", "steps": ["The defect's spin and starting structure were taken from a separate search of ours in VASP, among several structures. By that search's energies in r²SCAN, set against HSE06's band edges, this is its stable charge for Fermi levels from 0 to 2.14 eV above the valence-band top, in a gap of 2.61 eV.", "It was relaxed in r²SCAN in supercells of 80 and 160 sites, and from r²SCAN's structure in HSE06 and in PBEsol in 80, each at that method's own lattice constants, in a uniform background charge. Its distances and stretching constants are given for the large supercell in r²SCAN, and for the small one in the other two.", "In each of those, force constants were calculated for the guest and its first neighbours, and for any far-moved or spin-bearing atoms and their neighbours, by moves of ±0.02 Å, with symmetry used for equivalent atoms. In r²SCAN's small supercell that was done for the nearest 23 atoms, out to about the second neighbours, and every method takes the outer ones' part from there. In r²SCAN's large supercell it was also done for 3 atoms at the ends of the bonds beyond those that the strain weakens most, and every method takes their part from there. HSE06 and PBEsol take the change from the small supercell to the large one from r²SCAN. Further out, to about 9 Å, the change in the force constants comes from the defect's strain and the pure crystal's third-order constants.", "Each phonon's rate of scattering is the T-matrix's, which holds to all orders for one defect in an endless crystal (after Mingo and others, 2010). It's averaged over the defect's orientations, multiplied by the concentration, and added to the phonon's other rates. A rate that is given for a frequency is a weighted mean over the phonons within about 12% of it, each scaled to it as the fourth power (or within about 20% and as the square, for the pure crystal's). So near a sharp resonance it can be far from the rate at that very frequency. Mass and bonds interfere, so their separate parts don't add up to the whole. A resonance here is a frequency at which one scattering channel's phase shift rises through an odd multiple of π/2, where that channel scatters as strongly as it can. It may be sharp or very broad, and is counted only if the shift goes on by at least 0.1π before it falls back. The shifts are found with the crystal's spectrum smoothed over about 0.2% of its highest frequency, so a resonance that needs a sharper feature of that spectrum, such as a flat band's edge, isn't counted. In 200 tests on coarser grids of frequencies and wavevectors, 96% gave the same result within 3%. In the others the lowest resonance moved by up to 60%, or was found on only one grid.", "The pure crystal was relaxed in each method, at 0 K and with no thermal expansion. HSE06's was relaxed in r²SCAN with the hybrid's change in the forces and stress added, as found in a supercell of 80 atoms.", "Its harmonic force constants come from moving each atom by ±0.02 Å, in r²SCAN in a supercell of 160 atoms. HSE06's and PBEsol's are those, plus the method's own difference from r²SCAN in 80 atoms. Each supercell has one k-point, away from Γ, and a cutoff of 420 eV. The dipoles' long-range part has VASP's Born charges in PBEsol, and the electronic permittivity in r²SCAN from our DFT code. It's multiplied by 1.06 in HSE06 and 0.88 in PBEsol, as fitted to their distant force constants.", "Its third- and fourth-order constants were fitted to the forces in small, randomly shaken supercells, in r²SCAN and in PBEsol. HSE06 has no fit of its own. It takes r²SCAN's, with the third order multiplied by 1.03, the ratio of the two methods' cubic forces in one shaken supercell.", "The conductivity is the lattice's alone, with three-phonon, four-phonon and natural isotope scattering, and is a mean over directions unless one is named. Relaxation times were summed over a mesh of 343 wavevectors, except in the three lowest branches, which our own script summed over 6,000 distinct ones that crowd towards Γ. There the three- and four-phonon rates are interpolated, with the three-phonon ones near Γ calculated on meshes two and four times as fine. For longer waves than were calculated, both are taken to fall as the square of the frequency. What the full solution of the Boltzmann equation adds to the relaxation times' result was taken from a mesh of 125 wavevectors, and the tunnelling between branches was added."], "known_error": "This method missed our pass mark against measurements at 300 K. For 11 impurities that give few free carriers, r²SCAN's added thermal resistivity is typically off by a factor of 1.6, either way, where the mark was 1.5. The worst three are off by 2.5 to 3, and the conductivity itself typically by 22%. Of 21 pairs of their samples that differ clearly, 15 are in the right order. A twelfth impurity gave no result. No oxide or interstitial is in that check. It's much worse for dopants that give free carriers. For five in Si, 3C-SiC and GaN, the measured added resistivity is typically four times r²SCAN's, and can be far more, probably because the carriers' own scattering is left out. So these values aren't those of a crystal with that many free carriers. The change in the force constants is cut off beyond the nearest atoms, in every method alike. Against r²SCAN's own forces for a frozen sound wave, on ten dopants, that put the bonds' part of the scattering off by about 10% in the middle of the acoustic band, and by a typical factor of 1.5 (2.7 at worst) at the lowest frequencies tested, either way. Against published calculations of 12 defects, r²SCAN's added resistivity is within 40% for nine. For three shallow dopants it's about two to four times smaller than theirs, which we haven't explained."}, "results": {"r²SCAN": {"mean_conductivity_at_300_K_without_free_carriers_W_per_m_K": {"pure": 12.9, "1e17 per cm³": 12.9, "1e18 per cm³": 12.8, "1e19 per cm³": 11.9, "1e20 per cm³": 8.32, "1e21 per cm³": 3.92}, "defects_per_cm3_that_lower_it_by": {"a tenth": 1.5e+19, "half": 2.4e+20}, "with_1e20_defects_per_cm3": {"fall_at_300_K_percent": 35, "added_thermal_resistivity_at_300_K_m_K_per_kW": 43, "conductivity_at_300_K_with_part_of_the_scattering_W_per_m_K": {"the change of the bonds alone, as if the guest had no mass": 8.39}, "other_conductivities_W_per_m_K": {"at 200 K": {"pure": 22.4, "with_defects": 11.7}, "at 400 K": {"pure": 9.29, "with_defects": 6.68}, "at 600 K": {"pure": 6.12, "with_defects": 4.92}, "with boundaries that limit free paths to 20 nm, at 300 K": {"pure": 3.85, "with_defects": 2.95}, "with boundaries that limit free paths to 100 nm, at 300 K": {"pure": 6.41, "with_defects": 4.23}, "with boundaries that limit free paths to 1000 nm, at 300 K": {"pure": 10.1, "with_defects": 6.23}}, "below_which_half_of_the_heat_is_carried_by_relaxation_times_at_300_K": {"frequency_THz": {"pure": 1.6}, "free_path_nm": {"pure": 140}}, "mean_scattering_rates_of_phonons_at_300_K_per_ns": {"0.5 THz": {"by_the_defects": 0.28, "by_their_bonds_alone": 0.28, "in_the_pure_crystal": 4.0}, "1 THz": {"by_the_defects": 5.4, "by_their_bonds_alone": 5.3, "in_the_pure_crystal": 14}, "1.5 THz": {"by_the_defects": 39, "by_their_bonds_alone": 37, "in_the_pure_crystal": 30}, "2 THz": {"by_the_defects": 120, "by_their_bonds_alone": 120, "in_the_pure_crystal": 52}, "3 THz": {"by_the_defects": 150, "by_their_bonds_alone": 150, "in_the_pure_crystal": 110}, "4 THz": {"by_the_defects": 150, "by_their_bonds_alone": 140, "in_the_pure_crystal": 190}}}, "lowest_resonance": {"frequency_THz": 2.1}, "the_guest's_neighbours": [{"to": "2 O", "distance_Å": 1.28, "stretching_constant_eV_per_Å2": 37.0}, {"to": "1 O", "distance_Å": 1.29, "stretching_constant_eV_per_Å2": 35.1}, {"to": "1 In", "distance_Å": 2.62, "stretching_constant_eV_per_Å2": 6.2}], "principal_stiffnesses_against_moving_that_atom_alone_eV_per_Å2": {"C": [22.1, 71.2, 74.9]}}, "HSE06": {"mean_conductivity_at_300_K_without_free_carriers_W_per_m_K": {"pure": 12.3, "1e17 per cm³": 12.3, "1e18 per cm³": 12.2, "1e19 per cm³": 11.4, "1e20 per cm³": 7.95, "1e21 per cm³": 3.76}, "defects_per_cm3_that_lower_it_by": {"a tenth": 1.5e+19, "half": 2.4e+20}, "with_1e20_defects_per_cm3": {"fall_at_300_K_percent": 35, "added_thermal_resistivity_at_300_K_m_K_per_kW": 44, "conductivity_at_300_K_with_part_of_the_scattering_W_per_m_K": {"the change of the bonds alone, as if the guest had no mass": 8.02}, "other_conductivities_W_per_m_K": {"at 200 K": {"pure": 21.1, "with_defects": 11.1}, "at 400 K": {"pure": 8.93, "with_defects": 6.42}, "at 600 K": {"pure": 5.99, "with_defects": 4.81}, "with boundaries that limit free paths to 20 nm, at 300 K": {"pure": 3.85, "with_defects": 2.96}, "with boundaries that limit free paths to 100 nm, at 300 K": {"pure": 6.29, "with_defects": 4.18}, "with boundaries that limit free paths to 1000 nm, at 300 K": {"pure": 9.77, "with_defects": 6.03}}, "below_which_half_of_the_heat_is_carried_by_relaxation_times_at_300_K": {"frequency_THz": {"pure": 1.6}, "free_path_nm": {"pure": 130}}, "mean_scattering_rates_of_phonons_at_300_K_per_ns": {"0.5 THz": {"by_the_defects": 0.31, "by_their_bonds_alone": 0.31, "in_the_pure_crystal": 4.2}, "1 THz": {"by_the_defects": 6.1, "by_their_bonds_alone": 6.0, "in_the_pure_crystal": 14}, "1.5 THz": {"by_the_defects": 46, "by_their_bonds_alone": 43, "in_the_pure_crystal": 32}, "2 THz": {"by_the_defects": 120, "by_their_bonds_alone": 120, "in_the_pure_crystal": 55}, "3 THz": {"by_the_defects": 160, "by_their_bonds_alone": 160, "in_the_pure_crystal": 120}, "4 THz": {"by_the_defects": 150, "by_their_bonds_alone": 150, "in_the_pure_crystal": 210}}}, "lowest_resonance": {"frequency_THz": 2.1}, "the_guest's_neighbours": [{"to": "3 O", "distance_Å": 1.28, "stretching_constant_eV_per_Å2": 39.2}, {"to": "1 In", "distance_Å": 2.6, "stretching_constant_eV_per_Å2": 6.6}], "principal_stiffnesses_against_moving_that_atom_alone_eV_per_Å2": {"C": [23.8, 76.7, 80.3]}}, "PBEsol": {"mean_conductivity_at_300_K_without_free_carriers_W_per_m_K": {"pure": 12.2, "1e17 per cm³": 12.2, "1e18 per cm³": 12.1, "1e19 per cm³": 11.3, "1e20 per cm³": 7.72, "1e21 per cm³": 3.62}, "defects_per_cm3_that_lower_it_by": {"a tenth": 1.3e+19, "half": 2.2e+20}, "with_1e20_defects_per_cm3": {"fall_at_300_K_percent": 37, "added_thermal_resistivity_at_300_K_m_K_per_kW": 48, "conductivity_at_300_K_with_part_of_the_scattering_W_per_m_K": {"the change of the bonds alone, as if the guest had no mass": 7.79}, "other_conductivities_W_per_m_K": {"at 200 K": {"pure": 21.1, "with_defects": 10.8}, "at 400 K": {"pure": 8.81, "with_defects": 6.22}, "at 600 K": {"pure": 5.85, "with_defects": 4.63}, "with boundaries that limit free paths to 20 nm, at 300 K": {"pure": 3.67, "with_defects": 2.79}, "with boundaries that limit free paths to 100 nm, at 300 K": {"pure": 6.1, "with_defects": 3.97}, "with boundaries that limit free paths to 1000 nm, at 300 K": {"pure": 9.62, "with_defects": 5.78}}, "below_which_half_of_the_heat_is_carried_by_relaxation_times_at_300_K": {"frequency_THz": {"pure": 1.5}, "free_path_nm": {"pure": 130}}, "mean_scattering_rates_of_phonons_at_300_K_per_ns": {"0.5 THz": {"by_the_defects": 0.36, "by_their_bonds_alone": 0.36, "in_the_pure_crystal": 4.2}, "1 THz": {"by_the_defects": 7.1, "by_their_bonds_alone": 7.0, "in_the_pure_crystal": 14}, "1.5 THz": {"by_the_defects": 56, "by_their_bonds_alone": 52, "in_the_pure_crystal": 31}, "2 THz": {"by_the_defects": 130, "by_their_bonds_alone": 130, "in_the_pure_crystal": 56}, "3 THz": {"by_the_defects": 150, "by_their_bonds_alone": 150, "in_the_pure_crystal": 120}, "4 THz": {"by_the_defects": 140, "by_their_bonds_alone": 140, "in_the_pure_crystal": 190}}}, "lowest_resonance": {"frequency_THz": 2.0}, "the_guest's_neighbours": [{"to": "3 O", "distance_Å": 1.29, "stretching_constant_eV_per_Å2": 35.6}, {"to": "1 In", "distance_Å": 2.6, "stretching_constant_eV_per_Å2": 6.1}], "principal_stiffnesses_against_moving_that_atom_alone_eV_per_Å2": {"C": [20.3, 69.3, 72.8]}}}, "agreement": "At 300 K, 1e20 of these defects per cm³ lower the mean conductivity by 35% in r²SCAN, 35% in HSE06 and 37% in PBEsol. So the methods agree closely on the added resistivity, whose largest value is 1.12 times the smallest. The lowest resonance is at 2.1 THz in r²SCAN, 2.1 THz in HSE06 and 2.0 THz in PBEsol.", "structure": {"host": {"cell_in_Å": {"r²SCAN": {"a": 10.176}, "HSE06": {"a": 10.151}, "PBEsol": {"a": 10.17}}, "sites_in_r²SCAN": [["In", "8a", 0.0, 0.0, 0.0], ["In", "24d", 0.2838, 0.0, 0.25], ["O", "48e", 0.0954, 0.1402, 0.6321]], "starting_structure": "a measured one from the Crystallography Open Database"}, "the_guest's_place_in_r²SCAN_as_fractions_of_the_cell": [0.035, 0.288, 0.575], "nearby_atoms_in_r²SCAN_in_Å_from_the_guest_with_x_along_a_and_y_in_the_plane_of_a_and_b": [["C", 0.0, 0.0, 0.0], ["O", 0.63, 0.58, -0.96], ["O", -1.06, 0.52, 0.51], ["O", 0.46, -1.1, 0.51], ["In", -0.39, -0.42, 2.56], ["In", 2.47, -0.81, -0.87], ["In", -0.56, 2.52, -0.94], ["O", -1.74, -1.58, -1.73], ["O", -1.72, 1.19, -2.15], ["O", 1.05, -1.84, -2.14], ["In", -0.44, -0.42, -3.04], ["In", -3.05, -0.11, -0.9], ["In", -0.36, -3.03, -0.88], ["O", 0.95, 1.19, 2.9], ["O", 0.9, 3.12, 0.59], ["O", 3.29, 0.8, 0.12]]}, "notes": {"on all the methods": ["These values are for this defect alone, spread at random, with no clusters or precipitates. The higher concentrations may be far more than the crystal can dissolve.", "A charged defect comes with free carriers or with other defects that balance its charge, and their own scattering is left out, as is any heat that carriers conduct. For a shallow dopant, the free carriers can scatter more than the dopant does.", "The charge's pull on the ions is included only within the supercell. In 16 tests in r²SCAN, carrying it on to 11 Å by Coulomb's law typically raised the added resistivity by about 10% (from −4 to +21%), so it's probably a little low here, unless other charges screen that pull. The rates at the lowest frequencies typically rose by half, and at most nearly threefold, while some others fell. In 56 more tests it moved the lowest resonance by over 10% in about a tenth, and at most by a factor of two.", "Spin–orbit coupling is left out.", "In r²SCAN, the added resistivity at 1e20 per cm³ changes by 3.5% without the finest mesh of wavevectors, by relaxation times, and by 4.9% if the second neighbours' own force constants come from the strain alone.", "The pure crystal's own force constants and scattering rates were calculated once beforehand, in 3,267 core-hours, which the runs below leave out.", "VASP prints its BRMIX warning once in a charged cell's first, rough run, since that starts from neutral atoms' density. That one is harmless."]}, "run_times": ["r²SCAN relaxation in VASP, 2 runs (81 atoms): 430 to 1,513 s each on 16 vCPUs (AMD EPYC).", "r²SCAN force constants in VASP, 8 runs (81 atoms): 1,425 to 2,602 s each on 16 vCPUs (AMD EPYC, Intel Xeon).", "the change in the force constants, and the supercell's stability, 5 runs: 1 to 3 s each on 4 vCPUs (AMD EPYC, Intel Xeon).", "r²SCAN relaxation in VASP, 2 runs (161 atoms): 1,655 to 1,787 s each on 32 vCPUs (AMD EPYC).", "r²SCAN force constants in VASP, 22 runs (161 atoms): 1,775 to 6,844 s each on 32 vCPUs (AMD EPYC, Intel Xeon).", "the change in the force constants, matched between the supercells, 3 runs: 2 to 5 s each on 4 vCPUs (Intel Xeon).", "the T-matrix, and the Boltzmann equation in phono3py, 3 runs: 222 to 308 s each on 16 vCPUs (AMD EPYC, Intel Xeon).", "the scattering's phase shifts, for any resonances, 3 runs: 84 to 89 s each on 16 vCPUs (AMD EPYC).", "HSE06 relaxation in VASP (81 atoms): 1,323 s on 32 vCPUs (AMD EPYC).", "HSE06 force constants in VASP, 21 runs (81 atoms): 1,452 to 2,564 s each on 32 vCPUs (AMD EPYC, Intel Xeon).", "PBEsol relaxation in VASP (81 atoms): 407 s on 16 vCPUs (AMD EPYC).", "PBEsol force constants in VASP, 3 runs (81 atoms): 2,106 to 2,538 s each on 16 vCPUs (AMD EPYC, Intel Xeon)."]}